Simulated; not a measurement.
{"material": "amorphous Hf₉₁Sc₉ oxynitride with 29% N", "family": "amorphous high-κ oxides", "design": {"base": "Hf", "second": "Sc", "second_percent": 9, "third": null, "third_percent": 0, "fourth": null, "fourth_percent": 0, "nitrogen": 29}, "nominal_atomic_percent": {"Hf": 33.61, "N": 18.29, "O": 44.78, "Sc": 3.32}, "method": "One cell of this glass, which learned potentials quenched from the melt and DFT then relaxed. One cell's values scatter about the glass's. Springs kept the hot anions from pairing. So fast a quench leaves more disorder than a real glass has, and the composition may really crystallise or unmix. VASP then calculated the cells in r²SCAN+rVV10 at one k-point, without spin. A learned potential proposes how the ions follow a strain or a field, and directions in which it slides are pinned. That can leave one cell's modulus a fifth too high. The moduli are Voigt's averages, an upper bound. Neighbours are counted within 1.32 times the cation's usual distance to its three nearest anions, and their means are over the cations. The mean bond length averages each kind of bond's median. The formation energy is from the elements' crystals and molecules, with no correction. The electrons' responses are plain r²SCAN's. The spectrum is of independent electrons on a finer mesh, with the empty bands raised by HSE06's shift. Tauc's line is fitted where α is 30,000 to 200,000 per cm, and no gap is given where it ends well below the cells' lowest transitions. The index is at 633 nm, from ε∞ in a finite field, with that spectrum's dispersion.", "check_against_measurements": {"summary": "Against measurements on dense films and bulk glasses of oxides and oxynitrides, this method's mean error, and its root-mean-square error in a change, were: density 1% low and 5% (45 cases); Young's modulus 18% low and 21% (29 cases); index 1% high and 3% (34 cases); dielectric constant κ 3% low and 37% (76 cases); Tauc gap 13% low and 23% (31 cases, and 1 with no value). Over amorphous materials of all sorts, they were 1% high and 2% for 50 bond lengths, and 1% high and 13% for 53 coordination numbers. No formation energy or thermal conductivity was compared.", "properties": {"density": {"bar": "met", "least_change_taken_as_resolved": "12%"}, "Young's modulus": {"bar": "missed, with an error in a change of 21% (23% among films), against a bar of 11% and 64% for predicting no change", "least_change_taken_as_resolved": "26%"}, "refractive index": {"bar": "missed, with an error in a change of 4.1% among films, against a bar of 3.5% and 19% for predicting no change", "least_change_taken_as_resolved": "7%"}, "dielectric constant κ": {"bar": "missed, with an error in a change of 37% (45% among films), against a bar of 15% and 90% for predicting no change", "least_change_taken_as_resolved": "57%"}, "Tauc gap": {"bar": "missed, with an error in a change of 23%, against a bar of 9% and 39% for predicting no change", "least_change_taken_as_resolved": "26%"}, "mean bond length": {"bar": "missed, with an error in a change of 2.7% among films, against a bar of 2% and 22% for predicting no change", "least_change_taken_as_resolved": "4%"}, "mean coordination number": {"bar": "missed, with an error in a change of 13% (15% among films), against a bar of 10% and 69% for predicting no change", "least_change_taken_as_resolved": "17%"}}}, "atoms_in_the_cell": {"Hf": 35, "N": 19, "O": 46, "Sc": 3}, "density_g_per_cm3": 9.186, "youngs_modulus_gpa": 136.647, "mean_coordination": 5.711, "mean_bond_length_angstrom": 2.107, "formation_energy_ev_per_atom": -3.068, "static_dielectric_constant": 19.95, "refractive_index": 2.298, "tauc_gap_ev": 3.717, "bulk_modulus_gpa": 121.118, "shear_modulus_gpa": 52.077, "electronic_dielectric_constant": 5.019, "hse06_gap_between_levels_at_gamma_ev": 3.243, "failures": [], "structure_from_the_learned_potential": {"cubic_cell_side_angstrom": 11.001, "positions_angstrom": {"Hf": [[5.991, 3.435, 2.201], [5.888, 7.225, 7.273], [3.751, 9.595, 7.156], [7.36, 2.771, 8.678], [3.432, 5.443, 1.66], [0.037, 4.026, 6.533], [2.506, 3.195, 3.928], [8.719, 1.235, 6.334], [2.809, 8.334, 0.174], [0.318, 7.947, 9.169], [1.763, 7.321, 6.089], [0.294, 10.227, 6.657], [2.411, 10.518, 3.77], [9.73, 7.16, 5.699], [3.739, 4.743, 7.195], [5.157, 5.956, 4.318], [1.595, 4.994, 9.44], [1.629, 2.534, 0.68], [7.211, 9.218, 5.24], [8.026, 0.72, 0.492], [8.298, 5.577, 2.738], [4.25, 3.068, 9.816], [8.685, 8.82, 2.323], [0.33, 10.125, 1.141], [5.474, 1.968, 5.943], [0.564, 6.498, 2.644], [8.679, 6.329, 8.782], [8.559, 10.056, 8.578], [2.591, 1.766, 6.798], [9.655, 3.985, 0.468], [7.223, 0.889, 3.436], [5.643, 8.965, 10.096], [10.475, 1.945, 9.082], [10.465, 1.75, 3.53], [7.589, 4.903, 6.12]], "N": [[1.117, 9.322, 10.415], [4.798, 8.296, 0.739], [3.809, 9.495, 9.271], [10.346, 10.931, 8.436], [7.112, 9.881, 3.129], [0.157, 8.143, 7.103], [0.291, 3.547, 10.2], [3.683, 3.2, 5.743], [9.389, 2.837, 7.56], [2.855, 4.18, 0.051], [1.678, 5.286, 7.19], [6.511, 7.304, 9.251], [2.099, 9.382, 5.527], [8.77, 2.165, 10.315], [10.085, 5.489, 1.831], [0.514, 6.651, 4.696], [5.512, 5.395, 6.265], [7.842, 7.131, 6.728], [6.02, 7.701, 4.592]], "O": [[2.828, 3.255, 8.376], [9.273, 10.035, 0.72], [7.185, 2.905, 6.366], [6.883, 0.373, 5.432], [1.991, 6.825, 1.213], [4.215, 4.185, 3.132], [7.126, 10.368, 10.207], [2.127, 1.248, 4.886], [7.949, 3.801, 1.804], [10.466, 0.555, 5.421], [8.941, 0.971, 2.299], [2.117, 6.973, 9.625], [10.731, 8.382, 2.146], [0.785, 2.341, 7.389], [3.222, 1.493, 10.534], [10.706, 6.061, 9.429], [10.873, 2.787, 1.814], [6.453, 1.484, 1.555], [4.305, 10.232, 3.632], [7.639, 7.255, 1.908], [3.873, 6.92, 3.125], [8.933, 5.519, 4.652], [8.302, 5.288, 10.498], [3.725, 7.446, 6.895], [8.771, 9.886, 6.584], [6.675, 4.733, 3.804], [7.325, 4.794, 8.219], [0.485, 0.113, 2.941], [5.738, 2.217, 3.91], [7.572, 0.813, 8.028], [2.554, 1.974, 2.402], [8.677, 2.089, 4.454], [9.647, 5.452, 7.043], [2.266, 9.611, 1.803], [5.791, 9.248, 6.95], [0.46, 3.309, 4.685], [5.445, 5.156, 1.149], [0.7, 0.863, 10.897], [5.325, 2.536, 8.05], [8.982, 8.43, 4.337], [1.828, 4.792, 2.802], [4.501, 5.121, 9.04], [4.246, 0.505, 6.609], [1.994, 10.915, 7.7], [6.171, 3.296, 10.398], [9.263, 8.248, 9.295]], "Sc": [[6.211, 5.457, 10.272], [2.226, 10.931, 9.713], [5.183, 8.677, 2.819]]}}, "structure_relaxed_by_dft": {"cubic_cell_side_angstrom": 11.011, "positions_angstrom": {"Hf": [[6.007, 3.433, 2.205], [5.876, 7.233, 7.32], [3.76, 9.623, 7.143], [7.386, 2.807, 8.674], [3.431, 5.432, 1.662], [0.021, 4.055, 6.525], [2.515, 3.182, 3.926], [8.743, 1.248, 6.343], [2.804, 8.331, 0.175], [0.322, 7.941, 9.178], [1.765, 7.332, 6.087], [0.279, 10.238, 6.662], [2.387, 10.534, 3.77], [9.727, 7.172, 5.73], [3.76, 4.723, 7.216], [5.133, 5.946, 4.316], [1.624, 4.994, 9.463], [1.626, 2.528, 0.677], [7.203, 9.199, 5.231], [8.045, 0.732, 0.489], [8.311, 5.592, 2.785], [4.274, 3.055, 9.829], [8.687, 8.812, 2.313], [0.317, 10.126, 1.134], [5.497, 1.962, 5.954], [0.586, 6.505, 2.648], [8.697, 6.337, 8.808], [8.532, 10.069, 8.554], [2.575, 1.768, 6.8], [9.669, 4.013, 0.485], [7.241, 0.886, 3.441], [5.653, 8.988, 10.12], [10.503, 1.955, 9.099], [10.479, 1.75, 3.53], [7.568, 4.922, 6.126]], "N": [[1.125, 9.337, 10.413], [4.796, 8.281, 0.736], [3.829, 9.497, 9.264], [10.311, 10.971, 8.406], [7.113, 9.876, 3.136], [0.169, 8.147, 7.104], [0.311, 3.557, 10.22], [3.691, 3.195, 5.747], [9.382, 2.854, 7.579], [2.876, 4.169, 0.047], [1.685, 5.292, 7.194], [6.53, 7.33, 9.287], [2.081, 9.422, 5.552], [8.789, 2.179, 10.316], [10.095, 5.499, 1.864], [0.504, 6.662, 4.704], [5.503, 5.415, 6.27], [7.823, 7.148, 6.723], [6.022, 7.686, 4.544]], "O": [[2.843, 3.249, 8.391], [9.286, 10.044, 0.723], [7.205, 2.921, 6.365], [6.899, 0.371, 5.436], [1.989, 6.797, 1.178], [4.223, 4.163, 3.123], [7.143, 10.389, 10.22], [2.122, 1.254, 4.891], [7.966, 3.825, 1.825], [10.478, 0.549, 5.404], [8.961, 0.957, 2.301], [2.126, 6.986, 9.619], [10.744, 8.387, 2.156], [0.784, 2.387, 7.404], [3.235, 1.49, 10.552], [10.713, 6.062, 9.483], [10.875, 2.787, 1.806], [6.479, 1.491, 1.561], [4.292, 10.243, 3.67], [7.659, 7.24, 1.874], [3.82, 6.921, 3.147], [8.964, 5.488, 4.699], [8.303, 5.27, 10.499], [3.735, 7.471, 6.865], [8.8, 9.863, 6.56], [6.676, 4.749, 3.821], [7.317, 4.829, 8.218], [0.491, 0.117, 2.918], [5.764, 2.227, 3.922], [7.557, 0.828, 8.013], [2.544, 1.949, 2.404], [8.696, 2.088, 4.456], [9.662, 5.485, 7.087], [2.264, 9.586, 1.803], [5.792, 9.249, 6.93], [0.465, 3.307, 4.69], [5.447, 5.164, 1.178], [0.7, 0.863, 10.882], [5.339, 2.596, 8.038], [8.963, 8.371, 4.31], [1.834, 4.788, 2.81], [4.518, 5.125, 9.063], [4.252, 0.526, 6.653], [1.986, 10.934, 7.72], [6.188, 3.308, 10.421], [9.281, 8.268, 9.255]], "Sc": [[6.214, 5.487, 10.313], [2.263, 10.929, 9.721], [5.156, 8.686, 2.831]]}}, "run_times": ["melt and quench on the learned potential PET-MAD-S 1.6 (with VASP's single points, to correct its pressure), 6 runs (100 to 103 atoms): 7,087 to 12,135 s each on 4 vCPUs (AMD EPYC).", "r²SCAN+rVV10 relaxation in VASP, 6 runs (100 to 103 atoms): 313 to 2,900 s each on 16 vCPUs (AMD EPYC, Intel Xeon).", "r²SCAN response to a field in VASP, 4 runs (100 to 103 atoms): 1,520 to 2,708 s each on 16 vCPUs (AMD EPYC).", "r²SCAN+rVV10 force constants in VASP, 4 runs (100 to 103 atoms): 795 to 1,252 s each on 16 vCPUs (AMD EPYC, Intel Xeon).", "r²SCAN+rVV10 elastic constants in VASP, 6 runs (100 to 103 atoms): 1,002 to 2,266 s each on 16 vCPUs (AMD EPYC).", "HSE06 levels in VASP, 4 runs (100 to 103 atoms): 208 to 375 s each on 16 vCPUs (AMD EPYC, Intel Xeon).", "r²SCAN optical spectrum in VASP, 4 runs (100 to 103 atoms): 626 to 718 s each on 16 vCPUs (AMD EPYC, Intel Xeon)."]}